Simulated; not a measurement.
{"formula": "La7Ru2Au2", "space_group": "Imm2", "property": "Mössbauer parameters", "of": {"nucleus": "99Ru"}, "method": {"name": "r²SCAN", "program": "dft", "known_error": "In our tests its isomer shifts missed 11 measured ones by 0.06 mm/s on average, of a range of 1.9."}, "notes": ["The parameters are for atoms at rest. Velocities are for the γ ray of 89.4 keV. The coupling is eQVzz, for the excited level's tabulated quadrupole moment Q of +231 mb (Stone, IAEA, INDC(NDS)-0833, 2021).", "The hyperfine field rests on the calculated magnetic order, leaves out its orbital and dipolar parts, which can be as large, and isn't given as a value. In our tests on two oxides, with parallel spins, it was 0.9 and 2.9 times the measured one.", "The isomer shift is against Ru metal, from the density at the nucleus by a straight line that is fitted to the measured shifts of 11 sites. Four of those are complex ions, which we calculated in salts of our own choice. We haven't compared this nucleus's calculated couplings with measured ones.", "Spin–orbit coupling is left out, which can move the gradients at and beside Au. In our tests it moved some heavy elements' by next to nothing, and Bi's in Bi₂Se₃ by over half.", "The gradients are those of the magnetic state, whose order, uneven filling of the orbitals or slight distortion can give a site a gradient or an asymmetry that the structure's symmetry forbids."], "caution": "The crystal's structure or ground state is in some doubt; see the notes after the results.", "values": {"sites": {"Ru": {"isomer_shift_mm_per_s": 0.1, "quadrupole_coupling_mm_per_s": -0.9, "Vzz_1e21_V_per_m2": -11.6, "asymmetry": 0.64, "Vzz_axis": "at 82° to its shortest bond (to La)", "contact_hyperfine_field_T": null}}}, "structure": {"cell": {"a": 4.093, "b": 15.968, "c": 9.868}, "sites": [["La", "2a", 0, 0, 0], ["La", "4d", 0, 0.1227, 0.4105], ["La", "4d", 0, 0.3157, 0.6061], ["La", "4d", 0, 0.3603, 0.2455], ["Ru", "4d", 0, 0.2555, 0.9701], ["Au", "2a", 0, 0, 0.6709], ["Au", "2b", 0, 0.5, 0.7501]], "relaxed_in": "r²SCAN", "starting_structure": "a calculated one from the Alexandria database"}, "ground_state": {"method": "r²SCAN", "program": "dft", "energy_above_hull_meV_per_atom": 88, "magnetic_order": "ferromagnetic", "kind_of_order_is_decided_in_this_method": false}, "notes_on_the_results": {"notes": ["At Ru the calculation gives a contact hyperfine field of −2.5 T, counted as positive along the crystal's net spin moment.", "By Löwdin's projections, Ru's d orbitals hold 7.52 electrons, and dxy + dx²−y² − (dxz + dyz)/2 − dz² is +0.04, with z along the axis of Vzz. These counts move charge from anions to cations, so they compare only between sites with like neighbours, and to about 0.03 electron. A positive imbalance makes Vzz more positive, but uneven p orbitals, which aren't counted, often outweigh it.", "The remaining notes are on the crystal's structure and ground state.", "The crystal's relaxation moved far from the starting structure.", "The magnetic order is undecided, since the lowest states are too close to rank with confidence. DFT often gives a metal weak moments that the real one lacks, so this one's may not be real."]}, "run_times": {"this_property": ["r²SCAN single point with electric field gradients, 2 runs (11 atoms, spin-polarised): 2.2 min (288 k-points) and 3.7 min (576 k-points) on 16 vCPUs (AMD EPYC).", "r²SCAN single point (11 atoms, 288 k-points, spin-polarised): 2.4 min on 16 vCPUs (AMD EPYC).", "Together these used 2.2 vCPU-hours."]}}